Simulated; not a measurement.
{"formula": "K2NbF7", "space_group": "P2_1/c", "property": "lattice thermal conductivity", "of": {"temperature_K": 600}, "method": {"name": "the phonons' Boltzmann equation with three-phonon, four-phonon and isotope scattering, and wave-like tunnelling between branches, on forces from r²SCAN", "program": "The DFT code, phono3py 4.13 and FourPhonon 1.3, with our own scripts for the force constants", "known_error": "In our tests near 300 K, some in PBEsol, crystals that were too anharmonic for this method or had imaginary modes came out at 0.3 to 4 times the measured value."}, "notes": ["An element's sites are numbered in the order in which the structure lists them.", "Wavevectors q are in the reciprocal axes of the conventional cell.", "The remaining notes are on the crystal's structure and ground state.", "The gap of a halide in r²SCAN is typically 25 to 35% too narrow, by our tests."], "caution": "Some of these results are doubtful; see the notes after them.", "structure": {"cell": {"a": 5.774, "b": 12.659, "c": 8.507, "beta": 90.07}, "sites": [["K", "4e", 0.237, 0.2173, 0.4451], ["K", "4e", 0.2378, 0.5599, 0.3204], ["Nb", "4e", 0.2735, 0.6289, 0.7799], ["F", "4e", 0.0433, 0.6075, 0.6111], ["F", "4e", 0.0439, 0.7442, 0.8018], ["F", "4e", 0.1934, 0.6253, 0.0009], ["F", "4e", 0.2077, 0.0216, 0.2914], ["F", "4e", 0.4348, 0.0767, 0.6303], ["F", "4e", 0.4641, 0.7424, 0.2933], ["F", "4e", 0.4662, 0.6099, 0.5914]], "relaxed_in": "r²SCAN", "starting_structure": "a calculated one from the Materials Project"}, "values": {"conductivity_W_per_m_K": null}, "ground_state": {"method": "r²SCAN", "program": "dft", "energy_above_hull_meV_per_atom": 0, "magnetic_order": "none"}, "notes_on_the_results": {"notes": ["The conductivity isn't settled, since at 600 K the calculated widths of its phonons are on average 33.3% of their frequencies, counting none as over 100%, and we trust this perturbation theory only up to 8%. Without four-phonon scattering, whose calculated rates are unsure once they are so high, the mean width would be 12.2%. The fitted force constants give no imaginary phonon.", "The mesh of phonons is too coarse for it. The solution itself came to 0.60 W/(m K), as a mean over directions. That and the figures below may be far off, and count as no values. In our tests, crystals that were too anharmonic mostly came out at 0.4 to 0.9 times their measured conductivities, but CuI at 4 times. The force constants were fitted to the forces in 70 randomly displaced supercells, with Born charges found by perturbation theory with r²SCAN.", "By direction, the solution came to 0.57 W/(m K) along a, 0.62 along b and 0.60 along c.", "The heat capacity is 2.54 MJ/(m³ K). In displacements as large as classical thermal motion's, the cubic forces are 25% of the harmonic ones. The strongest bonds set that figure, which says little of a loosely held atom. Over all the modes, most of which carry little heat, the phonons' widths are on average 33.3% of their frequencies, and would be 12.2% without four-phonon scattering. Four-phonon collisions make 50% of the scattering of those that carry the heat.", "Half of the heat is carried by phonons below 38 cm⁻¹, and nine tenths below 557, in a spectrum that reaches 632. Half is carried by free paths of over 0.67 nm, in modes that hold 0.55% of the heat capacity. Half is carried by phonons that are faster than 1.8 km/s, and half by those that live longer than 0.43 ps. These medians follow whichever modes still carry the heat, so more scattering can raise them.", "By frequency, in steps of 100 cm⁻¹ from zero, the shares of the heat are 71, 7, 2, 3, 2 and 13%, with 2% above 600. By branch, counted from the lowest at each wavevector, the first 6 carry 19, 23, 8, 3, 2 and 2%, and the other 114 together 43%.", "These are the 8 modes with the largest shares of the heat on this mesh of 105 wavevectors, each with its number of equivalent wavevectors, its frequency, speed and lifetime, and their joint share: branch 1 at q = (0, 0, 1/5), ×2, 16 cm⁻¹, 2.1 km/s, 5.0 ps, 8.6%; branch 2 at q = (0, 1/3, 0), ×2, 19 cm⁻¹, 2.2 km/s, 2.7 ps, 6.4%; branch 3 at q = (0, 1/3, 0), ×2, 33 cm⁻¹, 2.7 km/s, 1.1 ps, 4.0%; branch 2 at q = (0, 0, 1/5), ×2, 18 cm⁻¹, 2.3 km/s, 1.7 ps, 3.8%; branch 2 at q = (1/7, 0, 1/5), ×2, 24 cm⁻¹, 2.0 km/s, 2.0 ps, 3.1%; branch 1 at q = (0, 1/3, 0), ×2, 19 cm⁻¹, 2.1 km/s, 1.3 ps, 2.9%; branch 2 at q = (0, 1/3, 1/5), ×4, 26 cm⁻¹, 2.1 km/s, 0.63 ps, 2.2%; branch 2 at q = (1/7, 1/3, 0), ×4, 26 cm⁻¹, 2.0 km/s, 0.67 ps, 2.1%. The modes nearest Γ also stand for the longer waves that the mesh misses, so their shares, and those of the lowest frequencies, depend on the mesh. The four-phonon rates are sampled at random, so the lifetime and share of a mode that is scattered mostly that way can be far off.", "It would be 20% higher without four-phonon scattering, the same with one isotope of each element, and the same by relaxation times. Tunnelling between modes gives 91% of it, or 0.54 W/(m K), which is left out of the shares of the heat above. In grains of 100 nm, whose walls scatter every phonon, it is 0.59 W/(m K), or 98% as much. That includes 0.54 W/(m K) of tunnelling, which was calculated again with the walls' scattering added to the modes' widths. Of the heat in those grains, tunnelling aside, half is carried below 39 cm⁻¹ and nine tenths below 558, and the lowest three branches carry 49%. With tunnelling, the conductivity within such a grain is 0.57 W/(m K) along a, 0.61 along b and 0.60 along c. Tunnelling isn't calculated again for the mean values without four-phonon scattering and with one isotope of each element, but is held at 0.54 W/(m K).", "By the fitted force constants, the lowest optical mode at Γ is 42 cm⁻¹, with 81% of its kinetic energy on F (41% on F3 and 32% on F4) and 16% on Nb; and the lowest mode of the waves that double the cell, at q = (1/2, 0, 0), is 25 cm⁻¹, with 85% of its kinetic energy on F (44% on F3 and 30% on F4) and 12% on K. Under 40 cm⁻¹ the fit can be off by tens of cm⁻¹, and can hide a weak instability. A mode can be low because its atoms are heavy, so these shares needn't show which atom is held most loosely.", "At 600 K its phonons are strongly damped. Heat then also shifts their frequencies, which is left out, and can change the value by a third or more.", "A separate calculation of its harmonic spectrum, by frozen waves, found no imaginary mode at its own wavevectors."]}, "run_times": {"this_property": ["Drawing of randomly displaced supercells: 6 s on 4 vCPUs (Intel Xeon).", "r²SCAN single point, 74 runs: from 12 s (120 atoms, 3 k-points) to 95 s (200 atoms, 3 k-points) on 16 vCPUs (Intel Xeon), summing to 42 min.", "r²SCAN DFPT permittivity and Born charges with their ground state (40 atoms, 16 k-points, further k-points of its own for the field's response): 38 s on 16 vCPUs (Intel Xeon).", "phono3py and FourPhonon, phonon Boltzmann transport with three-phonon scattering and randomly sampled four-phonon processes, after a fit of force constants to given forces (40 atoms, 105 three-phonon q-points): 12 min on 16 vCPUs (Intel Xeon).", "Together these used 15 vCPU-hours."]}}